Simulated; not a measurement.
{"formula": "CrSn(PO4)2", "space_group": "P2_1/m", "property": "surface energy and band edges", "of": {"face": "(0 1 0)", "termination": "2 O, with CrSnP2O4 at 1.20 Å beneath it as cut"}, "method": {"name": "r²SCAN+U (U = 1 eV on Cr) on a slab, with HSE06 for the band edges that are marked so", "program": "dft", "known_error": "Magnets with a gap are untested, and on ten faces of other crystals ionisation energies were on average 0.8 eV too low in r²SCAN and 0.4 eV off in HSE06, and up to 1.7 and 1.1 too low. No slab in those tests had a U."}, "notes": ["The slab was started in the crystal's magnetic order, and no other was tried at the face.", "The moments are sizes, for each element's outermost atoms, however deep those lie. Each is within a sphere whose radius is about 0.4 of its atom's shortest bond, so a change in that bond at the face changes the value by that alone.", "The cut breaks 4.1 Cr–O (2.12 Å) and 4.1 Sn–O (2.08 Å) bonds per nm², for the two new faces together.", "The slab is bare and stoichiometric. A learned potential (PET-OMat) chose its cut and starting positions, from which r²SCAN+U relaxed it, with its middle held. A reconstruction may have been missed.", "The values leave out spin–orbit coupling.", "The remaining notes are on the crystal's structure and ground state.", "In our tests on oxides, the gap in r²SCAN with a U missed measured ones by 0.5 eV on average, and was about as often too wide as too narrow.", "r²SCAN+U can choose the wrong magnetic order, or give one to a crystal that really has none."], "caution": "Some of these results are doubtful; see the notes after them.", "structure": {"cell": {"a": 4.934, "b": 6.034, "c": 9.96, "beta": 91.54}, "sites": [["Cr", "2e", 0.0912, 0.25, 0.2181], ["Sn", "2e", 0.4387, 0.25, 0.7174], ["P", "2e", 0.6085, 0.25, 0.4087], ["P", "2e", 0.8823, 0.25, 0.904], ["O", "2e", 0.1834, 0.25, 0.8701], ["O", "2e", 0.3051, 0.25, 0.3895], ["O", "2e", 0.6856, 0.25, 0.5597], ["O", "2e", 0.8532, 0.25, 0.053], ["O", "4f", 0.2741, 0.5554, 0.1687], ["O", "4f", 0.2556, 0.5457, 0.6591]], "relaxed_in": "r²SCAN+U (U = 1 eV on Cr)", "starting_structure": "a calculated one from the Materials Project", "slab": {"atoms": 144, "thickness_A": 18.1, "surface_cell": {"a": 9.87, "b": 9.96, "gamma": 91.5}}}, "values": {"surface_energy_J_per_m2": 0.53, "ionisation_energy_eV": 5.81, "electron_affinity_eV": 5.19, "ionisation_energy_hse06_eV": 6.73, "electron_affinity_hse06_eV": 4.9, "gap_at_face_eV": 0.62, "tensile_surface_stress_averaged_over_directions_N_per_m": -0.3, "outer_atoms_move_out_from_slab_middle_A": {"O": {"least": -0.24, "greatest": 0.09}}, "moment_within_spheres_of_topmost_atoms_μB": {"Cr": 3.04}, "their_moment_within_spheres_in_the_crystal_μB": {"Cr": 3.09}}, "ground_state": {"method": "r²SCAN+U", "program": "dft", "energy_above_hull_meV_per_atom": 95, "magnetic_order": "antiferromagnetic"}, "notes_on_the_results": {"notes": ["In HSE06 the crystal and the slab may have their open shells in different states, so its band edges are less sure.", "In the slab's middle, the orbitals that have a U started from the crystal's own filling. Near its faces they went on from a thinner slab's, which had started from that too. The free atoms were slightly shaken. Some or all of the outer Cr ions ended in another filling than the crystal's. The outer ions' other fillings weren't searched, and one may lie lower."]}, "run_times": {"this_property": ["The learned potential PET-OMat, first guess at the structure, which DFT may not use (48 atoms): 18 s on 4 vCPUs (AMD EPYC).", "The learned potential PET-OMat, screening and relaxations of candidate slabs, 5 runs: from 8 s (at most 96 atoms) to 18 min (at most 200 atoms, 9 faces) on 16 vCPUs (AMD EPYC), summing to 38 min.", "r²SCAN+U relaxation in a fixed cell, 8 runs (spin-polarised): from 1.8 min (48 atoms, 63 k-points, 6 steps) to 25 min (144 atoms, 4 k-points, cell with vacuum, 14 steps) on 16 vCPUs, summing to 65 min.", "r²SCAN+U single point, 9 runs (spin-polarised): from 33 s (48 atoms, 72 k-points) to 11 min (144 atoms, 9 k-points, cell with vacuum) on 16 vCPUs, summing to 26 min.", "r²SCAN+U single point with band energies, 4 runs (spin-polarised): from 27 s (48 atoms, 45 k-points, bands at 1 k-point) to 13 min (144 atoms, 9 k-points, bands at 14 k-points, cell with vacuum) on 16 vCPUs, summing to 21 min.", "HSE06 single point with band energies (48 atoms, 18 k-points, bands at 2 k-points, spin-polarised): 1.8 min on 32 vCPUs (Intel Xeon).", "HSE06 single point (96 atoms, 4 k-points, spin-polarised, cell with vacuum): 1.9 h on 32 vCPUs (AMD EPYC).", "Together these used 101 vCPU-hours.", "These runs were for 3 cuts of its faces together."]}}